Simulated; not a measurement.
{"formula": "BaPd2Si4", "space_group": "I4/mmm", "property": "electric field gradients and quadrupole couplings", "method": {"name": "r²SCAN", "program": "our DFT code", "known_error": "In our tests on 74 crystals, 83 quadrupole couplings of various elements lay typically 10% from the measured ones, and within 25% four times in five, though small ones can be far off."}, "notes": ["The gradients are for atoms at rest. Vzz is the tensor's principal value of largest size. A coupling is the size of eQVzz/h, for the isotope's tabulated quadrupole moment Q (Stone, IAEA, INDC(NDS)-0833, 2021).", "The gradient at Pd is what is left of large parts that cancel. In our repeats of gradients over 0.3 × 10²¹ V/m² that passed our other checks, our DFT code's and VASP's sizes differed by over a quarter at 3 of 36 sites of Pd and 12 of 55 of Pt."], "caution": "Some of these results are doubtful; see the notes after them.", "values": {"sites": {"Ba": {"Vzz_1e21_V_per_m2": -5.91, "asymmetry": 0.0, "Vzz_axis": "along c", "isotope": "137Ba", "quadrupole_coupling_size_MHz": 33.7, "highest_NQR_line_MHz": 16.9}, "Pd": {"Vzz_1e21_V_per_m2": -0.22, "asymmetry": 0.0, "isotope": "105Pd", "quadrupole_coupling_size_MHz": 3.53, "highest_NQR_line_MHz": 1.06}, "Si": {"Vzz_1e21_V_per_m2": 1.03, "asymmetry": 0.24}}}, "structure": {"cell": {"a": 7.001, "c": 6.084}, "sites": [["Ba", "2a", 0, 0, 0], ["Pd", "4d", 0, 0.5, 0.25], ["Si", "8j", 0.2602, 0.5, 0]], "relaxed_in": "r²SCAN", "starting_structure": "a calculated one from the Alexandria database"}, "ground_state": {"method": "r²SCAN", "program": "our DFT code", "energy_above_hull_meV_per_atom": 95, "magnetic_order": "none"}, "notes_on_the_results": {"notes": ["At Pd and Si, a coarser mesh of k-points may change the gradient by up to a quarter, or by 0.04 × 10²¹ V/m² where it is small."]}, "run_times": {"this_property": ["Our DFT code, r²SCAN single point with electric field gradients (7 atoms, 14×14×14 k-mesh): 9 s on 16 vCPUs (Intel Xeon).", "Our DFT code, r²SCAN single point with electric field gradients (7 atoms, 11×11×11 k-mesh): 14 s on 4 vCPUs (AMD EPYC).", "Together these used 3.3 vCPU-minutes."]}}